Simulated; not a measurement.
{"formula": "CsV2TeO8", "space_group": "P-3", "property": "optical response and colour of a metal", "method": {"name": "r²SCAN", "program": "dft", "known_error": "In our tests on 21 metals, its reflectance near 633 nm missed the measured one by 4 percentage points in the median, but by 19 to 28 in copper, TiN and AuAl₂, and in an earlier test by 38 in VN."}, "notes": ["The spectrum is that of independent particles, without local fields or spin–orbit coupling. The free electrons' damping isn't calculated, but taken as 0.1 eV. The transitions between bands are smeared by 0.1 eV, and their lifetimes, which would smooth peaks and dips, are left out.", "A reflectance is a flat surface's at normal incidence, and the colour is that of its mirror reflection in daylight. They and ε are means over polarisations. The film is free-standing and has that mean ε, and the sunlight is AM1.5G. The sphere is far smaller than the wavelength, and a value for a range is a mean over photon energy. The dip is the lowest clear local minimum from 390 to 750 nm, and its place is only rough.", "Correlation, which makes the electrons of a narrow d band heavier, is left out, so the real plasma energies are probably lower.", "The lowest plasmon is taken as the first energy at which ε₁ rises through zero with an ε₂ under 2, or under 5 if that zero is sharp. The strongest peak of energy loss can lie far higher."], "values": {"unscreened_plasma_energy_of_free_electrons_eV": 1.08, "least_unscreened_plasma_energy_over_polarisations_eV": 0.05, "polarisation_of_plasmon_and_onset": "across c", "lowest_plasmon_eV": 0.55, "interband_onset_eV": 1.22, "width_of_clear_window_above_plasmon_eV": 0.67, "reflectance_percent": {"450 nm": 14, "550 nm": 7, "633 nm": 3, "650 nm": 29}, "permittivity_at_633_nm": {"ε1": 1.1, "ε2": 0.11}, "dip_in_reflectance": {"wavelength_nm": 620, "reflectance_percent": 2}, "interband_ε2": {"0.5 eV": 0.0, "0.75 eV": 0.0, "1 eV": 0.0, "1.25 eV": 1.7, "1.5 eV": 6.6, "2 eV": 0.02, "3 eV": 1.9, "5 eV": 2.5}, "colour_CIELAB": {"L*": 33, "a*": 6, "b*": -18, "C*": 19}, "sunlight_absorbed_by_an_opaque_piece_percent": 81, "daylight_through_a_10_nm_film_percent": 97, "width_of_hyperbolic_range_eV": 0.19, "absorption_of_a_small_sphere_in_water_um2_per_um3": {"400 to 700 nm": 6.3, "700 to 1350 nm": 7.2}, "mean_interband_ε2_from_800_to_2500_nm": 1.6}, "structure": {"cell": {"a": 5.341, "c": 8.516}, "sites": [["Cs", "1a", 0, 0, 0], ["V", "2d", "1/3", "2/3", 0.2995], ["Te", "1b", 0, 0, 0.5], ["O", "2d", "1/3", "2/3", 0.1102], ["O", "6g", 0.0559, 0.326, 0.3636]], "relaxed_in": "r²SCAN", "starting_structure": "a calculated one from the Alexandria database"}, "ground_state": {"method": "r²SCAN", "program": "dft", "energy_above_hull_meV_per_atom": 63, "magnetic_order": "none"}, "notes_on_the_results": {"notes": ["The free electrons' plasma energy is 1.08 eV (1.3 across c and 0.0 along c). The plasmon is given for light polarised across c, where the crystal conducts best. With the transitions between bands, the lowest plasmon lies at 0.55 eV, where that polarisation's ε₁ rises through zero and ε₂, with the free electrons' part, is 1.0. By axis, the lowest plasmons are: 0.55 eV across c and none under 8 eV along c.", "Up to 8 eV, the mean ε₂ of the transitions between bands has local peaks of 7.5 at 1.6 eV, 1.9 at 3.0 eV, 4.4 at 6.2 eV and 4.3 at 7.2 eV. For light polarised across c, the ε₂ of the transitions between bands first reaches 1 at 1.22 eV. It stays under 1 from the plasmon up to 1.22 eV, which is a clear window of 0.67 eV.", "Between 0.5 and 5 eV, a small sphere of it in water absorbs with its most prominent peak at 1.81 eV, where its cross-section for each volume is 45 μm² per μm³ and ε is −2.2 + 2.5i for the polarisation that absorbs most. The sphere's plasmon needs ε₁ near −3.5 and a small ε₂.", "From 0.3 eV, the lowest energy that is looked at, to 0.49 eV the crystal is hyperbolic: ε₁ is negative for one polarisation and positive for another, and in both larger in size than ε₂. The loss matters least at 0.32 eV, where ε is −10 + 4.9i across c and 5.4 + 0.01i along c. Its upper end is set by the negative ε₁, and just beyond it ε is −1.3 + 1.4i across c.", "The remaining notes are on the crystal's structure and ground state.", "The ground state's Fermi level lies about 0.2 eV above a gap of about 2.4 eV, with 1 electron between them for every 12 atoms, and about 0.6 eV below a gap of about 0.6 eV, with 1 hole between them for every 12 atoms."]}, "run_times": {"this_property": ["r²SCAN single point with independent-particle optics (12 atoms, 320 k-points, 123 bands, k·p interpolation between the k-points): 56 s on 4 vCPUs (Intel Xeon)."]}}